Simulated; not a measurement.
{"formula": "Nb5W4Mn", "space_group": "P4/mmm", "property": "relaxed structure and formation energy", "method": {"name": "r²SCAN", "program": "dft", "known_error": "On magnetic metals in our tests, it missed measured formation enthalpies by 0.08 eV per atom and volumes by 2% on average. Its competing phases and elements may have used any of our builds. Put on one zero, their energies agreed within 0.13 meV per atom in nine of ten, but about one magnetic run in fifty ended in another state."}, "notes": ["A learned potential took the relaxation's first steps, and DFT finished it. No distortion of lower symmetry was looked for, except any that an order of spins or orbitals brings, so the crystal may be unstable against one.", "The values with spin–orbit coupling rest on a further run, with no atom moved and the spins started along c. All the others leave it out.", "The hull is built from a list of measured and predicted phases of these elements, in the same method. Most of those were relaxed by a learned potential and then loosely by DFT, which in a few left the potential's cell as it was.", "In our tests the cohesive energies of 22 transition metals missed by 0.4 eV per atom on average, and a compound carries its elements' errors in proportion.", "The states at the Fermi level are averaged over about 0.1 eV.", "A label such as Nb1 counts that element's sites, in the structure's order.", "The formation energy is relative to bcc Nb, bcc W and antiferromagnetic δ-Mn (lower in r²SCAN than its usual form).", "Our list of phases has no other structure of this formula, so none was compared.", "r²SCAN can give a metal moments that are too large, or that the real one lacks, and can choose the wrong order."], "structure": {"cell": {"a": 3.216, "c": 16.013}, "sites": [["Nb", "1a", 0, 0, 0], ["Nb", "2g", 0, 0, 0.2026], ["Nb", "2g", 0, 0, 0.4031], ["W", "2h", 0.5, 0.5, 0.101], ["W", "2h", 0.5, 0.5, 0.3038], ["Mn", "1d", 0.5, 0.5, 0.5]], "relaxed_in": "r²SCAN", "before_relaxation": {"source": "a guess, made by putting other elements into a known structure and scaling its cell", "space_group": "P4/mmm", "cell": {"a": 3.211, "c": 16.071}, "sites": [["Nb", "1a", 0, 0, 0], ["Nb", "2g", 0, 0, 0.2036], ["Nb", "2g", 0, 0, 0.4058], ["W", "2h", 0.5, 0.5, 0.1016], ["W", "2h", 0.5, 0.5, 0.3049], ["Mn", "1d", 0.5, 0.5, 0.5]]}}, "values": {"formation_energy_eV_per_atom": -0.002, "energy_above_hull_meV_per_atom": 50, "cohesive_energy_eV_per_atom": 6.73, "band_gap_eV": 0.0, "states_at_fermi_level_per_eV_per_atom": 0.64, "unenhanced_sommerfeld_coefficient_mJ_per_K2_per_mol_of_atoms": 1.5, "density_g_per_cm3": 12.58, "volume_Å3_per_atom": 16.56, "magnetic_order": "ferrimagnetic", "kind_of_order_is_decided_in_this_method": true, "net_moment_μB_per_formula_unit": 0.93, "formation_energy_with_spin_orbit_eV_per_atom": 0.007, "band_gap_with_spin_orbit_eV": 0.0, "states_at_fermi_level_with_spin_orbit_per_eV_per_atom": 0.61, "dimensions_of_bonding": 3, "is_polar": false, "nearest_neighbours_Å": {"Nb–Mn": 2.75, "Nb–W": 2.77}, "neighbours": {"Nb1": "8 W at 2.79 Å and 6 Nb (4 at 3.22 and 2 at 3.24 Å)", "Nb2": "8 W (4 at 2.79 and 4 at 2.80 Å) and 6 Nb (1 at 3.21, 4 at 3.22 and 1 at 3.24 Å)", "Nb3": "4 Mn at 2.75 Å, 4 W at 2.77 Å and 6 Nb (1 at 3.10, 1 at 3.21 and 4 at 3.22 Å)", "W1": "8 Nb (4 at 2.79 and 4 at 2.80 Å) and 6 W (4 at 3.22, 1 at 3.23 and 1 at 3.25 Å)", "W2": "8 Nb (4 at 2.77 and 4 at 2.79 Å), 1 Mn at 3.14 Å and 5 W (4 at 3.22 and 1 at 3.25 Å)", "Mn": "8 Nb at 2.75 Å, 2 W at 3.14 Å and 4 Mn at 3.22 Å"}, "lowest_mixture_of_other_formulas": [{"formula": "NbW", "space_group": "Fd-3m", "share_of_atoms": 0.8, "formation_energy_eV_per_atom": -0.058, "structure_is_from": "OQMD"}, {"formula": "NbMn2", "space_group": "Ama2", "share_of_atoms": 0.15, "formation_energy_eV_per_atom": -0.037}, {"formula": "Nb", "share_of_atoms": 0.05}], "energy_above_that_mixture_meV_per_atom": 50}, "run_times": {"relaxation_and_ground_state": ["The learned potential PET-OMat, first guess at the structure, which DFT may not use (10 atoms): 7 s on 4 vCPUs (AMD EPYC).", "r²SCAN single point, 3 runs (10 atoms, spin-polarised): from 20 s (50 k-points) to 2.5 min (288 k-points, light settings) on 4 vCPUs (AMD EPYC), summing to 3.5 min.", "r²SCAN single point, 3 runs (spin-polarised, light settings): from 38 s (20 atoms, 144 k-points) to 3.0 min (40 atoms, 72 k-points) on 16 vCPUs (AMD EPYC), summing to 4.3 min.", "r²SCAN relaxation, 3 runs (10 atoms): from 9 s (256 k-points, 5 steps) to 21 s (512 k-points, spin-polarised, 4 steps) on 16 vCPUs (AMD EPYC), summing to 48 s.", "r²SCAN single point, 5 runs (10 atoms): from 9 s (288 k-points, light settings) to 30 s (512 k-points, spin-polarised) on 4 vCPUs (AMD EPYC), summing to 94 s.", "r²SCAN single point, 7 runs (spin-polarised, light settings): from 11 s (20 atoms, 128 k-points) to 34 s (40 atoms, 108 k-points) on 16 vCPUs (AMD EPYC), summing to 2.6 min.", "r²SCAN single point with band energies (10 atoms, 512 k-points, bands at 145 k-points, spin-polarised): 9 s on 16 vCPUs (AMD EPYC).", "r²SCAN single point with density of states (10 atoms, 162 k-points, 1,296-point k-mesh for the density of states, spin-polarised): 14 s on 16 vCPUs (AMD EPYC).", "r²SCAN+SOC single point with density of states (10 atoms, 162 k-points, 1,296-point k-mesh for the density of states): 38 s on 16 vCPUs (AMD EPYC).", "Together these used 2.7 vCPU-hours."]}}